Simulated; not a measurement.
{"formula": "Gd2TeSe2", "space_group": "Immm", "property": "altermagnetism and spin splitting", "method": {"name": "r²SCAN+rVV10", "program": "dft", "known_error": "Its classing of a given order agreed with a second analysis for all 137 antiferromagnets in our tests, so it is as sure as the calculated order and structure."}, "notes": ["These values belong to the calculated collinear order, which may well not be the real one, and another order would have others.", "The values leave out spin–orbit coupling.", "The remaining notes are on the crystal's structure and ground state.", "The gap in r²SCAN+rVV10 is typically 20 to 30% too narrow, by our tests.", "With spin–orbit coupling a gap in r²SCAN+rVV10 is usually too narrow, so it needn't be nearer the real one than the gap without.", "r²SCAN+rVV10 can choose the wrong magnetic order, or give one to a crystal that really has none."], "structure": {"cell": {"a": 4.278, "b": 5.674, "c": 13.457}, "sites": [["Gd", "4i", 0, 0, 0.1651], ["Te", "2b", 0, 0.5, 0.5], ["Se", "4j", 0.5, 0, 0.308]], "relaxed_in": "r²SCAN+rVV10", "starting_structure": "a calculated one, made by putting other elements into a structure from the Materials Project or the Crystallography Open Database and relaxing it with the learned potential PET-OMat"}, "values": {"is_altermagnet": false, "largest_spin_moment_within_a_sphere_μB": 6.99}, "ground_state": {"method": "r²SCAN+rVV10", "program": "dft", "energy_above_hull_meV_per_atom": 33, "magnetic_order": "antiferromagnetic"}, "notes_on_the_results": {"notes": ["In the calculated order, spins are opposed in half of the Gd–Gd pairs at 4.22 Å and in none at 4.28 Å. The real crystal's pattern can be another.", "It isn't an altermagnet, since a translation takes one spin's atoms to the other's, which makes the two spins' bands the same at every k-point. None of the orders that were searched is one."]}}